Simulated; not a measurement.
{"material": "TiRu on ZnO(0001)", "family": "contacts to zinc oxide and gallium oxide", "design": {"semiconductor": "ZnO", "face": "(0001)", "contact": "TiRu"}, "name": "TiRu on ZnO(0001)", "semiconductor": "ZnO", "semiconductor_face": "(0001)", "contact": "TiRu", "contact_structure": "relaxed from COD 1537946", "contact_space_group": "Pm-3m", "spin": "none, so any magnetic order is left out", "terminating_element": null, "segregated_element": null, "method": "Periodic cells of alternating semiconductor and contact, each with two interfaces and its own orientation of the contact, which takes the strain. The learned potential PET-MAD chose each cell's endings and arrangement. Our DFT code then relaxed all but the semiconductor's middle in r²SCAN (PAW, 480 eV). A barrier joins r²SCAN's Fermi level to the bulk's HSE06 band edges through the electrostatic potential in that middle, with spin–orbit coupling in the valence edge. It is the named face's, and the interface energy is the mean of that face's and the opposite one's. The interface energy is against the bulk semiconductor and the strained contact, whose strain energy is the learned potential's, at the chemical potentials given, which are in the middle of any range that is left free, and against the pure element for any added atoms. That with no reservoir has each cell at the potentials that favour it least, of those that the two crystals allow. A relaxation has settled once its forces are under 0.12 eV/Å and the next step promises under 0.03 eV, or once they are under 0.35 eV/Å and two steps have gained under 0.03 eV.", "check_against_measurements": {"summary": "This method failed its comparison with measurements on such contacts. Against published electron barriers of 28 contacts on ZnO and β-Ga₂O₃, it was 0.57 eV off (root mean square), and 0.28 eV too low on average. The difference between two contacts was 0.75 eV off, which is worse than the 0.25 eV of predicting none, as it makes barriers vary with the metal far more than measured ones do. Compounds and interface energies are unchecked. That comparison came before the search was made to favour stoichiometric faces, and a rerun of most of its cases was still worse than predicting none. The calculated gaps of ZnO and β-Ga₂O₃ are only 2.50 and 4.19 eV, against a measured 3.35 (as quoted in Allen's thesis, University of Canterbury, 2008) and 4.88 (as quoted by Mock et al., Physical Review B 96, 245205, 2017), so hole barriers are probably too low. So these values are this method's, and aren't known to be a real contact's.", "properties": {}}, "notes": ["on this polar face the barrier is rough, as the potential's slope in the semiconductor's middle is followed in a straight line to the face", "every interface is clean and at 0 K; the search lets the outer 3 to 4 Å of each crystal mix, which for a reactive metal can take up most or all of the contact, as that may be only 11 Å thick", "the search is short and can miss the lowest arrangement, and the barriers have no image lowering or band bending", "the k-mesh is shifted to leave out the zone's centre, so states at a band's very edge aren't sampled; a negative barrier means that the Fermi level lies in the band, and its size is rough", "VASP supplied the band edges' small steps from the k-mesh to the true extrema, and the spin–orbit shift", "in choosing the cells, any more or less O than a stoichiometric face has was priced at whichever end of the semiconductor's range of chemical potentials favours it least", "the search could add or remove outer atoms, so the element that meets the contact needn't be the one that usually ends this face"], "caution": "Some of these results are doubtful; see the notes after them.", "electron_barrier_eV": -1.13, "hole_barrier_eV": 3.63, "hse06_band_gap_eV": 2.5, "interface_energy_J_per_m2": -0.87, "interface_energy_with_no_reservoir_J_per_m2": 1.31, "values_are": "means over the cells", "cells_without_a_result": 0, "barrier_standard_error_eV": 0.27, "barrier_standard_error_is": "from the 0.27 eV by which such a contact's cells usually scatter", "chemical_potentials_against_the_elements_eV": {"Zn": -1.64, "O": -1.64, "Ti": -0.85, "Ru": -0.85}, "cells": [{"contact_face": "(111)", "contact_strains_percent": [-1.2, -1.2], "area_angstrom2": 63.6, "formula": "O63Ru28Ti35Zn56", "electron_barrier_eV": -1.13, "hole_barrier_eV": 3.63, "interface_energy_J_per_m2": -0.87, "rough_electron_barrier_at_the_opposite_face_eV": 0.26, "depth_of_the_deepest_atom_whose_bonding_differs_from_the_bulks_angstrom": 5.2, "k_mesh": [4, 4, 1], "largest_force_eV_per_angstrom": 0.107, "relaxation_settled": true, "thickest_mixed_layer_angstrom": 1.3, "contact_atoms": 63, "contact_atoms_over_3.6_angstrom_from_the_semiconductors": 33, "structure_from_the_learned_potential": {"lattice_angstrom": [[-1.619, 8.415, 0.0], [-6.478, -5.61, 0.0], [-0.255, 2.795, 36.96]], "species": ["Ru", "Ru", "Ru", "Ru", "Ti", "Ti", "Ti", "Ti", "Ru", "Ru", "Ru", "Ru", "O", "Ti", "Ti", "O", "Ti", "Ti", "Zn", "Ti", "Zn", "O", "O", "O", "O", "O", "Zn", "Zn", "Zn", "Zn", "Zn", "O", "O", "O", "O", "O", "O", "O", "Zn", "Zn", "Zn", "Zn", "Zn", "Zn", "Zn", "O", "O", "O", "O", "O", "O", "O", "Zn", "Zn", "Zn", "Zn", "Zn", "Zn", "Zn", "O", "O", "O", "O", "O", "O", "O", "Zn", "Zn", "Zn", "Zn", "Zn", "Zn", "Zn", "O", "O", "O", "O", "O", "O", "O", "Zn", "Zn", "Zn", "Zn", "Zn", "Zn", "Zn", "O", "O", "O", "O", "O", "O", "O", "Zn", "Zn", "Zn", "Zn", "Zn", "Zn", "Zn", "O", "O", "O", "O", "O", "O", "O", "Zn", "Zn", "Zn", "Zn", "Zn", "Zn", "Zn", "Zn", "Zn", "Zn", "Zn", "Zn", "O", "O", "O", "Zn", "O", "O", "O", "Zn", "O", "O", "O", "Ti", "Ti", "O", "O", "Ti", "O", "O", "O", "Ti", "Ti", "Ti", "Ru", "Ru", "Ru", "Ru", "Ti", "Ti", "Ti", "Ti", "Ru", "Ru", "Ru", "Ru", "Ti", "Ti", "Ti", "Ti", "Ru", "Ru", "Ru", "Ru", "Ti", "Ti", "Ti", "Ti", "Ru", "Ru", "Ru", "Ru", "Ti", "Ti", "Ti", "Ti", "Ru", "Ru", "Ru", "Ru", "Ti", "Ti", "Ti", "Ti"], "cartesian_positions_angstrom": [[-7.068, 1.546, -15.639], [-3.773, 4.309, -15.623], [-6.219, -2.659, -15.572], [-2.97, 0.145, -15.564], [-6.263, 3.92, -14.715], [-5.341, -0.283, -14.615], [-3.012, 6.722, -14.599], [-2.15, 2.337, -14.412], [-4.786, 2.062, -13.973], [-1.384, 4.842, -13.952], [-3.655, -2.348, -13.852], [-0.456, 0.584, -13.763], [-4.801, -0.954, -12.84], [-3.658, 4.255, -12.868], [-6.267, -2.196, -12.707], [-3.229, 2.321, -12.635], [-7.094, 1.406, -12.863], [-3.772, 0.528, -12.041], [-6.322, 3.933, -12.156], [-3.21, 6.778, -11.594], [-0.76, 1.137, -11.392], [-4.95, 0.85, -10.745], [-3.331, 4.899, -11.036], [-6.533, -1.913, -10.88], [-1.317, 6.691, -11.034], [-3.14, -1.067, -10.869], [-1.516, 4.754, -10.19], [-4.957, -1.06, -10.018], [-5.07, 4.376, -10.104], [-6.33, 2.188, -10.12], [-1.743, 0.904, -9.312], [-1.643, 4.745, -8.264], [-4.909, -1.01, -8.116], [-3.111, 1.79, -8.116], [-4.853, 4.675, -8.229], [-6.422, 1.887, -8.2], [-1.629, -0.797, -8.124], [-6.589, -3.797, -8.093], [-3.272, 5.727, -7.612], [-4.946, -2.928, -7.535], [-1.602, 2.918, -7.45], [-4.728, 2.759, -7.564], [-6.5, 0.027, -7.514], [-8.03, 2.773, -7.436], [-3.328, -0.07, -7.394], [-4.858, -2.829, -5.566], [-6.484, 0.008, -5.564], [-3.269, -0.014, -5.461], [-4.833, 2.809, -5.596], [0.023, -0.02, -5.485], [-1.62, 2.849, -5.501], [-3.25, 5.623, -5.624], [-6.486, -3.743, -4.902], [-1.645, 4.722, -4.897], [-4.896, -0.975, -4.894], [-6.432, 1.874, -4.895], [-1.619, -0.946, -4.9], [-3.229, 1.876, -4.898], [-4.846, 4.675, -4.921], [-6.478, -3.74, -2.929], [-1.619, 4.675, -2.929], [-4.858, -0.935, -2.929], [-6.478, 1.87, -2.929], [-1.619, -0.935, -2.929], [-3.239, 1.87, -2.929], [-4.858, 4.675, -2.929], [-4.858, -2.805, -2.296], [-6.478, 0.0, -2.296], [-3.239, 0.0, -2.296], [-4.858, 2.805, -2.296], [0.0, 0.0, -2.296], [-1.619, 2.805, -2.296], [-3.239, 5.61, -2.296], [-4.858, -2.805, -0.316], [-6.478, 0.0, -0.316], [-3.239, 0.0, -0.316], [-4.858, 2.805, -0.316], [0.0, 0.0, -0.316], [-1.619, 2.805, -0.316], [-3.239, 5.61, -0.316], [-6.478, -3.74, 0.316], [-1.619, 4.675, 0.316], [-4.858, -0.935, 0.316], [-6.478, 1.87, 0.316], [-1.619, -0.935, 0.316], [-3.239, 1.87, 0.316], [-4.858, 4.675, 0.316], [-6.478, -3.74, 2.296], [-1.619, 4.675, 2.296], [-4.858, -0.935, 2.296], [-6.478, 1.87, 2.296], [-1.619, -0.935, 2.296], [-3.239, 1.87, 2.296], [-4.858, 4.675, 2.296], [-4.858, -2.805, 2.929], [-6.478, 0.0, 2.929], [-3.239, 0.0, 2.929], [-4.858, 2.805, 2.929], [0.0, 0.0, 2.929], [-1.619, 2.805, 2.929], [-3.239, 5.61, 2.929], [-4.898, -2.808, 4.965], [-6.496, 0.055, 4.935], [-3.224, 0.036, 4.952], [-4.87, 2.783, 4.939], [0.023, -0.007, 4.928], [-1.618, 2.764, 4.936], [-3.23, 5.584, 4.947], [-6.516, -3.782, 5.582], [-1.593, 4.621, 5.462], [-4.865, -0.907, 5.396], [-6.493, 1.911, 5.638], [-1.602, -0.939, 5.441], [-3.239, 1.907, 5.576], [-4.875, 4.661, 5.457], [-6.518, 0.285, 7.726], [-8.062, 2.558, 8.157], [-3.244, 0.026, 7.829], [-5.194, 2.637, 7.895], [-4.936, -2.733, 7.782], [-1.655, -0.974, 7.474], [-4.921, -0.816, 7.442], [-1.467, 4.585, 7.486], [-3.154, 5.517, 7.803], [-3.308, 1.945, 7.668], [-4.894, 4.611, 7.5], [-6.513, -3.892, 7.626], [-1.602, 2.793, 8.343], [-5.795, 3.242, 9.781], [-2.999, 5.318, 9.768], [-4.734, -2.532, 9.786], [-4.762, 4.864, 10.167], [-5.868, -4.103, 10.496], [-1.115, 2.464, 10.286], [-0.503, -0.057, 10.253], [-1.912, 0.967, 11.259], [-6.657, -0.701, 11.283], [-3.115, -0.608, 11.287], [-3.595, 2.056, 11.334], [-2.05, 5.421, 11.386], [-4.855, -1.497, 11.465], [-5.522, 2.448, 11.554], [-1.548, 7.662, 12.323], [-0.75, 3.262, 12.41], [-4.9, 4.785, 12.508], [-4.103, 0.591, 12.714], [-2.397, -1.305, 13.138], [-3.18, 2.979, 13.142], [-6.471, 0.139, 13.23], [-5.662, -4.085, 13.305], [-2.403, 5.285, 14.11], [-1.612, 1.039, 14.148], [-4.874, -1.744, 14.202], [-5.676, 2.462, 14.227], [-4.84, 4.806, 15.109], [-1.627, 7.607, 15.062], [-4.035, 0.599, 15.15], [-0.817, 3.392, 15.077], [-2.419, -1.287, 15.965], [-5.666, -4.082, 15.994], [-3.228, 2.948, 15.97], [-6.489, 0.125, 15.991], [-5.682, 2.468, 16.896], [-2.419, 5.272, 16.893], [-4.87, -1.75, 16.894], [-1.606, 1.062, 16.886], [-4.854, 4.803, 17.774], [-1.621, 7.603, 17.787], [-4.046, 0.596, 17.779], [-0.812, 3.399, 17.779], [-6.479, 0.128, 18.701], [-3.235, 2.93, 18.686], [-5.679, -4.083, 18.703], [-2.424, -1.272, 18.683], [-5.658, 2.464, 19.581], [-2.42, 5.256, 19.584], [-4.865, -1.735, 19.552], [-1.628, 1.068, 19.571], [-0.831, 3.405, 20.504], [-4.026, 0.596, 20.507], [-1.633, 7.585, 20.51], [-4.841, 4.816, 20.475]]}, "structure_relaxed_in_r2scan": {"lattice_angstrom": [[-1.619, 8.415, 0.0], [-6.478, -5.61, 0.0], [-0.284, 2.783, 36.919]], "species": ["Ru", "Ru", "Ru", "Ru", "Ti", "Ti", "Ti", "Ti", "Ru", "Ru", "Ru", "Ru", "O", "Ti", "Ti", "O", "Ti", "Ti", "Zn", "Ti", "Zn", "O", "O", "O", "O", "O", "Zn", "Zn", "Zn", "Zn", "Zn", "O", "O", "O", "O", "O", "O", "O", "Zn", "Zn", "Zn", "Zn", "Zn", "Zn", "Zn", "O", "O", "O", "O", "O", "O", "O", "Zn", "Zn", "Zn", "Zn", "Zn", "Zn", "Zn", "O", "O", "O", "O", "O", "O", "O", "Zn", "Zn", "Zn", "Zn", "Zn", "Zn", "Zn", "O", "O", "O", "O", "O", "O", "O", "Zn", "Zn", "Zn", "Zn", "Zn", "Zn", "Zn", "O", "O", "O", "O", "O", "O", "O", "Zn", "Zn", "Zn", "Zn", "Zn", "Zn", "Zn", "O", "O", "O", "O", "O", "O", "O", "Zn", "Zn", "Zn", "Zn", "Zn", "Zn", "Zn", "Zn", "Zn", "Zn", "Zn", "Zn", "O", "O", "O", "Zn", "O", "O", "O", "Zn", "O", "O", "O", "Ti", "Ti", "O", "O", "Ti", "O", "O", "O", "Ti", "Ti", "Ti", "Ru", "Ru", "Ru", "Ru", "Ti", "Ti", "Ti", "Ti", "Ru", "Ru", "Ru", "Ru", "Ti", "Ti", "Ti", "Ti", "Ru", "Ru", "Ru", "Ru", "Ti", "Ti", "Ti", "Ti", "Ru", "Ru", "Ru", "Ru", "Ti", "Ti", "Ti", "Ti", "Ru", "Ru", "Ru", "Ru", "Ti", "Ti", "Ti", "Ti"], "cartesian_positions_angstrom": [[-7.048, 1.533, -15.641], [-3.771, 4.312, -15.612], [-6.217, -2.664, -15.578], [-2.95, 0.132, -15.596], [-6.245, 3.908, -14.713], [-5.341, -0.292, -14.603], [-3.011, 6.715, -14.594], [-2.128, 2.335, -14.368], [-4.794, 2.036, -13.963], [-1.388, 4.833, -13.966], [-3.652, -2.351, -13.819], [-0.442, 0.556, -13.771], [-4.809, -0.957, -12.836], [-3.643, 4.254, -12.846], [-6.252, -2.228, -12.694], [-3.225, 2.319, -12.649], [-7.057, 1.351, -12.843], [-3.777, 0.532, -12.022], [-6.328, 3.911, -12.164], [-3.207, 6.787, -11.56], [-0.87, 1.174, -11.462], [-4.96, 0.868, -10.725], [-3.319, 4.902, -11.01], [-6.514, -1.924, -10.866], [-1.294, 6.696, -11.012], [-3.168, -1.09, -10.868], [-1.497, 4.758, -10.211], [-4.959, -1.047, -10.019], [-5.061, 4.375, -10.122], [-6.344, 2.219, -10.122], [-1.736, 0.908, -9.322], [-1.64, 4.746, -8.267], [-4.915, -1.011, -8.109], [-3.117, 1.788, -8.095], [-4.853, 4.676, -8.231], [-6.43, 1.893, -8.187], [-1.638, -0.795, -8.112], [-6.597, -3.802, -8.063], [-3.27, 5.724, -7.631], [-4.946, -2.932, -7.549], [-1.608, 2.924, -7.458], [-4.737, 2.763, -7.574], [-6.503, 0.032, -7.526], [-8.036, 2.771, -7.432], [-3.336, -0.068, -7.395], [-4.856, -2.829, -5.564], [-6.484, 0.008, -5.564], [-3.27, -0.014, -5.456], [-4.836, 2.809, -5.592], [0.019, -0.021, -5.473], [-1.62, 2.85, -5.496], [-3.249, 5.621, -5.625], [-6.485, -3.741, -4.908], [-1.645, 4.724, -4.9], [-4.897, -0.975, -4.897], [-6.432, 1.874, -4.899], [-1.622, -0.949, -4.905], [-3.23, 1.879, -4.904], [-4.845, 4.676, -4.926], [-6.478, -3.74, -2.929], [-1.619, 4.675, -2.929], [-4.858, -0.935, -2.929], [-6.478, 1.87, -2.929], [-1.619, -0.935, -2.929], [-3.239, 1.87, -2.929], [-4.858, 4.675, -2.929], [-4.858, -2.805, -2.296], [-6.478, 0.0, -2.296], [-3.239, 0.0, -2.296], [-4.858, 2.805, -2.296], [0.0, 0.0, -2.296], [-1.619, 2.805, -2.296], [-3.239, 5.61, -2.296], [-4.858, -2.805, -0.316], [-6.478, 0.0, -0.316], [-3.239, 0.0, -0.316], [-4.858, 2.805, -0.316], [0.0, 0.0, -0.316], [-1.619, 2.805, -0.316], [-3.239, 5.61, -0.316], [-6.478, -3.74, 0.316], [-1.619, 4.675, 0.316], [-4.858, -0.935, 0.316], [-6.478, 1.87, 0.316], [-1.619, -0.935, 0.316], [-3.239, 1.87, 0.316], [-4.858, 4.675, 0.316], [-6.478, -3.74, 2.296], [-1.619, 4.675, 2.296], [-4.858, -0.935, 2.296], [-6.478, 1.87, 2.296], [-1.619, -0.935, 2.296], [-3.239, 1.87, 2.296], [-4.858, 4.675, 2.296], [-4.858, -2.805, 2.929], [-6.478, 0.0, 2.929], [-3.239, 0.0, 2.929], [-4.858, 2.805, 2.929], [0.0, 0.0, 2.929], [-1.619, 2.805, 2.929], [-3.239, 5.61, 2.929], [-4.901, -2.804, 4.963], [-6.497, 0.055, 4.932], [-3.222, 0.046, 4.946], [-4.862, 2.796, 4.938], [0.029, -0.008, 4.931], [-1.61, 2.76, 4.929], [-3.223, 5.587, 4.94], [-6.512, -3.783, 5.612], [-1.591, 4.615, 5.472], [-4.859, -0.902, 5.415], [-6.473, 1.908, 5.576], [-1.604, -0.935, 5.458], [-3.234, 1.919, 5.601], [-4.873, 4.677, 5.478], [-6.522, 0.349, 7.738], [-8.083, 2.566, 8.217], [-3.225, 0.054, 7.846], [-5.195, 2.649, 7.923], [-4.928, -2.688, 7.801], [-1.656, -0.981, 7.478], [-4.922, -0.776, 7.448], [-1.444, 4.599, 7.483], [-3.143, 5.509, 7.808], [-3.298, 1.975, 7.681], [-4.902, 4.623, 7.509], [-6.482, -3.891, 7.654], [-1.582, 2.806, 8.362], [-5.77, 3.246, 9.805], [-2.985, 5.292, 9.77], [-4.729, -2.503, 9.793], [-4.748, 4.887, 10.176], [-5.852, -4.071, 10.505], [-1.111, 2.469, 10.31], [-0.49, -0.028, 10.248], [-1.897, 0.958, 11.322], [-6.679, -0.725, 11.327], [-3.105, -0.604, 11.295], [-3.59, 2.05, 11.37], [-2.065, 5.448, 11.4], [-4.861, -1.488, 11.484], [-5.536, 2.42, 11.56], [-1.551, 7.689, 12.357], [-0.779, 3.24, 12.379], [-4.914, 4.796, 12.496], [-4.139, 0.579, 12.699], [-2.397, -1.317, 13.143], [-3.198, 2.984, 13.146], [-6.487, 0.138, 13.245], [-5.678, -4.081, 13.32], [-2.439, 5.275, 14.134], [-1.621, 1.051, 14.166], [-4.88, -1.756, 14.209], [-5.675, 2.455, 14.231], [-4.85, 4.8, 15.107], [-1.641, 7.601, 15.069], [-4.027, 0.592, 15.129], [-0.834, 3.402, 15.067], [-2.426, -1.29, 15.955], [-5.675, -4.086, 15.979], [-3.232, 2.942, 15.966], [-6.493, 0.117, 15.984], [-5.678, 2.45, 16.875], [-2.43, 5.262, 16.885], [-4.874, -1.752, 16.879], [-1.617, 1.059, 16.873], [-4.863, 4.792, 17.761], [-1.629, 7.594, 17.76], [-4.055, 0.581, 17.773], [-0.817, 3.386, 17.766], [-6.49, 0.117, 18.694], [-3.249, 2.914, 18.68], [-5.679, -4.101, 18.698], [-2.437, -1.283, 18.682], [-5.675, 2.452, 19.543], [-2.429, 5.25, 19.553], [-4.874, -1.75, 19.532], [-1.641, 1.043, 19.542], [-0.844, 3.388, 20.482], [-4.062, 0.59, 20.504], [-1.641, 7.57, 20.477], [-4.841, 4.794, 20.472]]}}], "notes_on_the_results": {"notes": ["in cell 1 one or more of the contact's atoms have at least four O neighbours, as in their oxide, which the mixed layer's thickness can miss; the barrier is that of this reacted interface", "in cell 1 the two interfaces together hold much more O than the semiconductor's formula gives, as the search could add and remove atoms; a real contact with less O to draw on could have another barrier", "at electron barriers under 0.37 eV the Fermi level is inside r²SCAN's own conduction band, whose electrons may hold the barrier up", "a negative interface energy may mean that the two crystals gain by reacting, or may come from where a free chemical potential was put in its range. The barrier is that of the arrangements found, and another search could give a different one", "the search could add or remove atoms at the chemical potentials given, as if from a reservoir, and the interface energy includes what that gained; had the two crystals been their only source, with pure elements left over, the same cells would give 1.31 J/m², or less if those elements reacted in turn"]}, "run_times": ["structure search with the learned potential PET-MAD (182 atoms): 919 s on 16 vCPUs (AMD EPYC).", "r²SCAN relaxation in our DFT code (182 atoms): 187 s on 16 vCPUs (AMD EPYC).", "r²SCAN single point in our DFT code (182 atoms): 1,949 s on 16 vCPUs (Intel Xeon)."]}